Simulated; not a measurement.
{"molecule": "RuI(CO)3", "what": "How tricarbonyliodoruthenium ionises, takes up an electron and breaks into ions, in the gas", "formula": "C3IO3Ru", "ligands": {"CO": "carbonyl"}, "about": "Each species is calculated as one molecule in vacuum, in its lowest form found. Molecules are chosen to fill series, and some have never been made.", "series": ["The ions of MI(CO)3, in the gas", "The ions of Ru(CO)3X, in the gas", "The ions of RuIₙ(CO)3, in the gas", "The ions of RuI(CO)ₙ, in the gas", "Ions by the loss of I from MI(CO)3, in the gas", "Ions by the loss of X from Ru(CO)3X, in the gas", "Ions by the loss of I from RuI(CO)ₙ, in the gas", "Ions by the loss of CO from MI(CO)3, in the gas", "Ions by the loss of CO from Ru(CO)3X, in the gas", "Ions by the loss of CO from RuIₙ(CO)3, in the gas", "Ions by the loss of CO from RuI(CO)ₙ, in the gas"], "method": {"program": "PySCF 2.15.1, with density fitting. Our own code converges most of its orbitals, by direct minimisation, moves the atoms, and does some of its sums in a faster order.", "structures": "Relaxed in ωB97X-D3(BJ) and def2-TZVP (def2-SVP on C and H past 12 atoms), with core potentials beyond Kr, and with diffuse s and p functions for an anion. Differences of its forces gave the harmonic vibrations. Hirshfeld's charges and spins rest on spherical, spin-restricted Hartree–Fock atoms in their ground configurations, with fractional fillings.", "search": "A neutral's shapes, conformers and spins were searched with the learned potential OrbMol-v2, and then with DFT. Each ion was relaxed in its likely spins, first in def2-SVP, from the neutral's structure, from forms that the potential proposed and, with up to 8 atoms, from stretched and bent ones. It's the lowest form that any start reached, even if its bonds changed. Other isomers weren't searched for, and may lie lower.", "energies": "Differences of single points on those structures, with all electrons and scalar relativity (X2C), in x2c-TZVPPall with diffuse s, p and d functions (on H, x2c-TZVPall with a diffuse s). Each electronic state is the lowest found in ωB97X-D3(BJ), and the other methods start from it. Open shells are unrestricted, and so is a singlet where that was found to lower it. The main method is ωB97M-V, whose VV10 term is added after convergence, and B2GP-PLYP is a double hybrid. Each species has the spin that is lowest in ωB97M-V, unless all three other functionals put another lower. PBE0, and r²SCAN more so, tend to spread a hole or an extra electron too widely, which makes such ions too stable. An anion counts only if it holds its electron, in ωB97M-V and at its own structure, since the energy of one that doesn't depends on the basis.", "CCSD(T)": "On BHandHLYP's determinant of the same state, in x2c-QZVPPall with diffuse s to f functions (on H, x2c-TZVPPall with diffuse s and p). The empty orbitals are cut to the natural ones with fillings over about 10⁻⁴, and MP2 adds the rest. The valence is correlated, with the outer core of groups 1 to 12 and the filled d shell of groups 13 and 14. It isn't extrapolated to a complete basis.", "shared_terms": "Every method's value includes the same spin–orbit shift, from two-component X2C with Boettger's screening, in a split-valence basis, with 30% exact and 70% non-collinear Slater exchange, whose spin part is scaled where a transition metal's spin would otherwise change. In tests that scaling itself lowered a state by up to 0.14 eV (2% of an ionisation energy), and which states had it isn't recorded. The shift can also miss much of a degenerate level's lowering, which matters most in small radicals of heavy metals. Adiabatic values and thresholds are for 0 K, with the same unscaled zero-point energies. Vertical ones have none. An affinity is positive where the anion lies below the neutral.", "neutrals_whose_search_was_refined_in_PBE0-D3(BJ)_in_dft": ["Ru(CO)3", "RuI(CO)2", "CO"]}, "checks_against_measurements": ["On 24 measured vertical ionisation energies of transition metals' compounds (d⁰ and d¹⁰ halides and oxides, metallocenes and two carbonyls), ωB97M-V is off by a mean of 0.22 eV (2.3%), which passes the limit of 5% that was set beforehand, as do its trends. It had no case like this one, so this counts as unchecked.", "On 23 measured adiabatic ionisation energies of transition metals' compounds (small oxides, carbonyls, Cp compounds and three monofluorides), ωB97M-V is off by a mean of 0.22 eV (2.9%), which passes the limit of 5% that was set beforehand, as do its trends. It had no case like this one, so this counts as unchecked.", "On 36 measured adiabatic electron affinities of transition metals' compounds (mostly oxides and carbonyls, with only two halides), ωB97M-V is off by a mean of 0.20 eV (9.8%), which passes the limit of 12% that was set beforehand, as do its trends. It had no case like this one, so this counts as unchecked.", "On 14 measured vertical detachment energies (two thirds of them of metal halides' closed-shell anions), ωB97M-V is off by a mean of 0.13 eV (2.7%), but that is too few to judge. It gave no value for 1 more. Its mean signed error is -2.0%, and its largest is 0.22 eV. Its differences between related molecules are 17% off, and 5 of the 5 that are clearly not zero have the right sign. The other methods' mean errors are PBE0-D3(BJ) 11.1% on 14, r²SCAN-D4 15.0% on 14, B2GP-PLYP-D3(BJ) 5.4% on 14, CCSD(T) 1.2% on 14.", "On 16 measured thresholds of dissociative ionisation (of halomethanes, three hydrides and three carbonyls), ωB97M-V is off by a mean of 0.25 eV (2.1%), which passes the limit of 3% that was set beforehand, as do its trends. It had no case like this one, so this counts as unchecked.", "Vertical affinities and the other thresholds have no check of their own."], "check_of_the_search": "120 of these molecules, of up to 25 atoms, were drawn at random and calculated again from other starts, with twice the search. Of 63 main-group ones, 59 kept their ionisation energies and adiabatic affinity within 0.05 eV (about 0.5% of an ionisation energy), and in 1 a value changed by over 0.2 eV or only one search found the ion. Of 57 with a transition metal, 54 kept their ionisation energies and adiabatic affinity within 0.05 eV (about 0.5% of an ionisation energy), and in none a value changed by over 0.2 eV or only one search found the ion.", "check_in_a_second_code": "Psi4 1.11 repeated ωB97M-V's single points for 56 small molecules drawn at random, from its own first guess and with no search for the electronic state. Of 99 adiabatic ionisation energies and affinities, 88 agree within 0.02 eV (about 0.2% of an ionisation energy, or 1% of an affinity), and 9 differ by over 0.1 eV. In 8 of those Psi4's total energies are the higher, as they would be if it stopped in a higher state. The median difference is 0.3 meV. ", "doubts": ["ωB97X-D3(BJ)'s bonds from iodine to heavy atoms are often 1 to 2% shorter than PBE0-D3(BJ)'s, and probably too short and stiff. We estimate that this lowers every method's vertical affinity and detachment energy by about 0.05 eV for each iodine, and by up to 0.3 eV (10 to 17%) in SnI4.", "Some of these results are doubtful; see the notes after them."], "ionisation": {"vertical_ionisation_energy": {"eV": {"ωB97M-V": 8.46, "PBE0-D3(BJ)": 8.46, "r²SCAN-D4": 8.46, "B2GP-PLYP-D3(BJ)": 8.5, "CCSD(T)": 8.45}, "agreement": "They agree on its sign, and span 0.05 eV (1% of ωB97M-V's).", "of_which_eV": {"spin–orbit": -0.23}}, "adiabatic_ionisation_energy": {"eV": {"ωB97M-V": 7.96, "PBE0-D3(BJ)": 7.86, "r²SCAN-D4": 7.75, "B2GP-PLYP-D3(BJ)": 7.78, "CCSD(T)": 7.79}, "agreement": "They agree on its sign, and span 0.21 eV (3% of ωB97M-V's).", "of_which_eV": {"zero-point": 0.02, "spin–orbit": -0.02}}, "the_ion's_relaxation_from_the_neutral's_structure_in_ωB97M-V_eV": -0.74, "the_orbital_that_is_emptied_in_ωB97M-V": {"percent_on": {"I 5p": 75, "Ru 4d": 16, "C 2p": 5}, "rms_radius_Å": 2.1, "without_that_electron_it_is_a": "triplet"}}, "attachment": {"vertical_electron_affinity": {"eV": {"ωB97M-V": 2.46, "PBE0-D3(BJ)": 2.52, "r²SCAN-D4": 2.62, "B2GP-PLYP-D3(BJ)": 2.97, "CCSD(T)": 2.75}, "agreement": "They agree on its sign, and span 0.51 eV (21% of ωB97M-V's).", "of_which_eV": {"spin–orbit": -0.02}}, "adiabatic_electron_affinity": {"eV": {"ωB97M-V": 2.64, "PBE0-D3(BJ)": 2.83, "r²SCAN-D4": 3.02, "B2GP-PLYP-D3(BJ)": 3.29, "CCSD(T)": 3.01}, "agreement": "They agree on its sign, and span 0.65 eV (25% of ωB97M-V's).", "of_which_eV": {"zero-point": 0.01, "spin–orbit": -0.02}}, "anion's_vertical_detachment_energy": {"eV": {"ωB97M-V": 3.46, "PBE0-D3(BJ)": 3.53, "r²SCAN-D4": 3.62, "B2GP-PLYP-D3(BJ)": 3.95, "CCSD(T)": 3.72}, "agreement": "They agree on its sign, and span 0.49 eV (14% of ωB97M-V's).", "of_which_eV": {"spin–orbit": -0.03}}, "the_ion's_relaxation_from_the_neutral's_structure_in_ωB97M-V_eV": -0.18, "the_extra_electron's_orbital_in_the_relaxed_anion_in_ωB97M-V": {"percent_on": {"Ru 4d": 76, "Ru 5s": 10, "C 2p": 7, "O 2p": 5}, "rms_radius_Å": 1.4, "without_that_electron_it_is_a": "doublet"}}, "breaking": {"a_threshold_is": "The least energy that an electron has to bring, for two parts at rest in their lowest forms. An ion can appear later than that, since no barrier or rate of breaking is calculated, and attachment happens only at the molecule's resonances, which aren't calculated either. A negative threshold means that the step gives out energy. To break a bond into neutrals or an ion pair, an electron usually has to excite the molecule first, which can take several eV more than the energy given. Only the breaks that are listed were calculated, and another, such as one within a ligand or the loss of H2 or HX, may need less.", "breaks": [{"parts": [{"species": "Ru(CO)3", "name": "tricarbonylruthenium", "spins": {"Ru(CO)3": "singlet", "Ru(CO)3⁺": "doublet", "Ru(CO)3⁻": "doublet"}, "in_ωB97M-V_eV": {"adiabatic ionisation energy": 7.16, "adiabatic electron affinity": 1.58}}, {"species": "I", "name": "iodine atom", "spins": {"I": "doublet", "I⁺": "triplet", "I⁻": "singlet"}, "in_ωB97M-V_eV": {"adiabatic ionisation energy": 10.32, "adiabatic electron affinity": 2.92}}], "thresholds": [{"bond dissociation energy at 0 K": "RuI(CO)3 → Ru(CO)3 + I", "eV": {"ωB97M-V": 2.58, "PBE0-D3(BJ)": 2.57, "r²SCAN-D4": 2.47, "B2GP-PLYP-D3(BJ)": 2.33, "CCSD(T)": 2.41}, "agreement": "They agree on its sign, and span 0.25 eV (10% of ωB97M-V's).", "of_which_eV": {"zero-point": -0.03, "spin–orbit": -0.27}}, {"dissociative ionisation": "e⁻ + RuI(CO)3 → Ru(CO)3⁺ + I + 2 e⁻", "eV": {"ωB97M-V": 9.74, "PBE0-D3(BJ)": 10.04, "r²SCAN-D4": 10.16, "B2GP-PLYP-D3(BJ)": 10.13, "CCSD(T)": 9.94}, "agreement": "They agree on its sign, and span 0.42 eV (4% of ωB97M-V's).", "of_which_eV": {"zero-point": -0.02, "spin–orbit": -0.28}, "dissociation_energy_of_RuI(CO)3⁺_into_these_in_ωB97M-V_eV": 1.78}, {"dissociative ionisation": "e⁻ + RuI(CO)3 → Ru(CO)3 + I⁺ + 2 e⁻", "eV": {"ωB97M-V": 12.9, "PBE0-D3(BJ)": 12.93, "r²SCAN-D4": 12.86, "B2GP-PLYP-D3(BJ)": 12.6, "CCSD(T)": 12.66}, "agreement": "They agree on its sign, and span 0.33 eV (3% of ωB97M-V's).", "of_which_eV": {"zero-point": -0.03, "spin–orbit": -0.48}, "dissociation_energy_of_RuI(CO)3⁺_into_these_in_ωB97M-V_eV": 4.95}, {"dissociative attachment": "e⁻ + RuI(CO)3 → Ru(CO)3⁻ + I", "eV": {"ωB97M-V": 1.0, "PBE0-D3(BJ)": 0.76, "r²SCAN-D4": 0.48, "B2GP-PLYP-D3(BJ)": 0.35, "CCSD(T)": 0.62}, "agreement": "They agree on its sign, and span 0.65 eV (65% of ωB97M-V's).", "of_which_eV": {"zero-point": -0.07, "spin–orbit": -0.28}, "dissociation_energy_of_RuI(CO)3⁻_into_these_in_ωB97M-V_eV": 3.64}, {"dissociative attachment": "e⁻ + RuI(CO)3 → Ru(CO)3 + I⁻", "eV": {"ωB97M-V": -0.35, "PBE0-D3(BJ)": -0.4, "r²SCAN-D4": -0.53, "B2GP-PLYP-D3(BJ)": -0.58, "CCSD(T)": -0.53}, "agreement": "They agree on its sign, and span 0.23 eV (66% of ωB97M-V's).", "of_which_eV": {"zero-point": -0.03, "spin–orbit": 0.03}, "dissociation_energy_of_RuI(CO)3⁻_into_these_in_ωB97M-V_eV": 2.3}, {"ion pair": "e⁻ + RuI(CO)3 → Ru(CO)3⁺ + I⁻ + e⁻", "eV": {"ωB97M-V": 6.81, "PBE0-D3(BJ)": 7.07, "r²SCAN-D4": 7.16, "B2GP-PLYP-D3(BJ)": 7.22, "CCSD(T)": 7.0}, "agreement": "They agree on its sign, and span 0.41 eV (6% of ωB97M-V's).", "of_which_eV": {"zero-point": -0.02, "spin–orbit": 0.03}}]}, {"parts": [{"species": "RuI(CO)2", "name": "dicarbonyliodoruthenium", "spins": {"RuI(CO)2": "doublet", "RuI(CO)2⁺": "singlet", "RuI(CO)2⁻": "singlet"}, "in_ωB97M-V_eV": {"adiabatic ionisation energy": 8.34, "adiabatic electron affinity": 2.6}}, {"species": "CO", "name": "carbon monoxide", "spins": {"CO": "singlet", "CO⁺": "doublet"}, "in_ωB97M-V_eV": {"adiabatic ionisation energy": 14.21}, "notes": ["No form of CO⁻ was found that holds its electron and lies less than 1 eV above CO, in ωB97X-D3(BJ) and without zero-point energy."]}], "thresholds": [{"bond dissociation energy at 0 K": "RuI(CO)3 → RuI(CO)2 + CO", "eV": {"ωB97M-V": 1.3, "PBE0-D3(BJ)": 1.43, "r²SCAN-D4": 1.43, "B2GP-PLYP-D3(BJ)": 1.4, "CCSD(T)": 1.29}, "agreement": "They agree on its sign, and span 0.14 eV (11% of ωB97M-V's).", "of_which_eV": {"zero-point": -0.09, "spin–orbit": 0.0}}, {"dissociative ionisation": "e⁻ + RuI(CO)3 → RuI(CO)2⁺ + CO + 2 e⁻", "eV": {"ωB97M-V": 9.64, "PBE0-D3(BJ)": 9.84, "r²SCAN-D4": 9.84, "B2GP-PLYP-D3(BJ)": 9.72, "CCSD(T)": 9.59}, "agreement": "They agree on its sign, and span 0.25 eV (3% of ωB97M-V's).", "of_which_eV": {"zero-point": -0.07, "spin–orbit": -0.02}, "dissociation_energy_of_RuI(CO)3⁺_into_these_in_ωB97M-V_eV": 1.68}, {"dissociative ionisation": "e⁻ + RuI(CO)3 → RuI(CO)2 + CO⁺ + 2 e⁻", "eV": {"ωB97M-V": 15.51, "PBE0-D3(BJ)": 15.41, "r²SCAN-D4": 15.27, "B2GP-PLYP-D3(BJ)": 15.42, "CCSD(T)": 15.29}, "agreement": "They agree on its sign, and span 0.24 eV (2% of ωB97M-V's).", "of_which_eV": {"zero-point": -0.08, "spin–orbit": 0.0}, "dissociation_energy_of_RuI(CO)3⁺_into_these_in_ωB97M-V_eV": 7.56}, {"dissociative attachment": "e⁻ + RuI(CO)3 → RuI(CO)2⁻ + CO", "eV": {"ωB97M-V": -1.31, "PBE0-D3(BJ)": -1.23, "r²SCAN-D4": -1.33, "B2GP-PLYP-D3(BJ)": -1.78, "CCSD(T)": -1.69}, "agreement": "They agree on its sign, and span 0.55 eV (42% of ωB97M-V's).", "of_which_eV": {"zero-point": -0.09, "spin–orbit": 0.02}, "dissociation_energy_of_RuI(CO)3⁻_into_these_in_ωB97M-V_eV": 1.34}, {"ion pair": "e⁻ + RuI(CO)3 → RuI(CO)2⁻ + CO⁺ + e⁻", "eV": {"ωB97M-V": 12.91, "PBE0-D3(BJ)": 12.74, "r²SCAN-D4": 12.51, "B2GP-PLYP-D3(BJ)": 12.25, "CCSD(T)": 12.3}, "agreement": "They agree on its sign, and span 0.66 eV (5% of ωB97M-V's).", "of_which_eV": {"zero-point": -0.09, "spin–orbit": 0.02}}]}], "notes": ["In ωB97M-V the lowest dissociative ionisation here is e⁻ + RuI(CO)3 → RuI(CO)2⁺ + CO + 2 e⁻, at 9.64 eV. It's the lowest in the other methods too.", "In ωB97M-V the lowest dissociative attachment here is e⁻ + RuI(CO)3 → RuI(CO)2⁻ + CO, at -1.31 eV. It's the lowest in the other methods too."]}, "structures": [{"species": "RuI(CO)3", "spin": "doublet", "⟨S²⟩_in_ωB97M-V": 0.75, "spins_relaxed": ["doublet", "quartet"], "starts_relaxed": {"by the learned potential": 22, "by DFT": 13}, "in_ωB97X-D3(BJ)": {"parts": [{"part": "Ru", "count": 1, "Hirshfeld_charge_e": 0.27, "Hirshfeld_spin": 0.98}, {"part": "I", "count": 1, "distances_Å": {"Ru–I": 2.639}, "Hirshfeld_charge_e": -0.28, "Hirshfeld_spin": 0.0}, {"part": "CO", "count": 2, "distances_Å": {"Ru–C": 1.968}, "Hirshfeld_charge_e": 0.03, "Hirshfeld_spin": 0.01}, {"part": "CO", "count": 1, "distances_Å": {"Ru–C": 1.889}, "Hirshfeld_charge_e": -0.06, "Hirshfeld_spin": 0.0}], "angles_degrees": {"C–Ru–C": [93, 174], "C–Ru–I": [87, 180]}, "zero_point_energy_eV": 0.702, "harmonic_wavenumbers_cm⁻¹": "42 73 81 87 92 213 346 353 416 426 439 472 555 584 592 2132 2178 2248", "atoms_Å": "Ru 0.000 0.000 0.000; I -0.537 2.350 1.074; C 1.793 0.169 0.794; O 2.815 0.282 1.258; C 0.385 -1.679 -0.775; O 0.617 -2.690 -1.244; C -1.838 0.024 -0.702; O -2.896 0.055 -1.095"}}, {"species": "RuI(CO)3⁺", "spin": "singlet", "spins_relaxed": ["singlet", "triplet", "quintet"], "starts_relaxed": {"by the learned potential": 40, "by DFT": 14}, "in_ωB97X-D3(BJ)": {"parts": [{"part": "Ru", "count": 1, "Hirshfeld_charge_e": 0.48}, {"part": "I", "count": 1, "distances_Å": {"Ru–I": 2.482}, "Hirshfeld_charge_e": 0.06}, {"part": "CO", "count": 2, "distances_Å": {"Ru–C": 1.866}, "Hirshfeld_charge_e": 0.15}, {"part": "CO", "count": 1, "distances_Å": {"Ru–C": 1.981}, "Hirshfeld_charge_e": 0.15}], "angles_degrees": {"C–Ru–C": [90, 92], "C–Ru–I": [101, 162]}, "zero_point_energy_eV": 0.727, "harmonic_wavenumbers_cm⁻¹": "38 52 95 96 110 254 389 393 405 410 475 494 556 556 627 2236 2247 2290", "atoms_Å": "Ru 0.000 0.000 0.000; I -0.174 2.449 0.359; C 0.723 -0.540 1.633; O 1.142 -0.828 2.636; C 0.378 -1.762 -0.823; O 0.595 -2.755 -1.298; C -1.691 -0.561 0.555; O -2.712 -0.863 0.914"}}, {"species": "RuI(CO)3⁻", "spin": "singlet", "spins_relaxed": ["singlet", "triplet"], "starts_relaxed": {"by the learned potential": 21, "by DFT": 8}, "in_ωB97X-D3(BJ)": {"parts": [{"part": "Ru", "count": 1, "Hirshfeld_charge_e": 0.05}, {"part": "I", "count": 1, "distances_Å": {"Ru–I": 2.682}, "Hirshfeld_charge_e": -0.43}, {"part": "CO", "count": 2, "distances_Å": {"Ru–C": 1.899}, "Hirshfeld_charge_e": -0.2}, {"part": "CO", "count": 1, "distances_Å": {"Ru–C": 1.828}, "Hirshfeld_charge_e": -0.23}], "angles_degrees": {"C–Ru–C": [90, 144], "C–Ru–I": [93, 170]}, "zero_point_energy_eV": 0.695, "harmonic_wavenumbers_cm⁻¹": "45 68 70 81 96 187 360 421 436 477 503 514 558 639 653 1988 2003 2104", "atoms_Å": "Ru 0.000 0.000 0.000; I -0.361 2.571 0.671; C 1.483 -0.207 1.168; O 2.262 -0.434 1.984; C 0.357 -1.634 -0.739; O 0.592 -2.654 -1.235; C -1.860 -0.319 -0.207; O -2.973 -0.612 -0.170"}}], "notes_on_the_results": {"doubts": ["ωB97M-V is 0.61 eV from CCSD(T) for e⁻ + RuI(CO)3 → RuI(CO)2⁻ + CO⁺ + e⁻ (and over 0.35 eV for the adiabatic electron affinity and 2 more thresholds), so the main value is unsure.", "The spin–orbit shift, which is only rough for a transition metal's ions, is 0.48 eV for e⁻ + RuI(CO)3 → Ru(CO)3 + I⁺ + 2 e⁻."]}, "run_times": ["search over shapes, conformers and spins, with the learned potential OrbMol-v2 (8 atoms): 22 s on 4 vCPUs (AMD EPYC).", "ωB97X-D3(BJ) relaxations of a neutral species, with its vibrations, and its single points in four functionals and with spin–orbit coupling, and its ions at that structure, its Hartree–Fock orbitals and its dipole in small fields, in PySCF, 3 runs (6 to 8 atoms): 839 to 2,631 s each on 8 vCPUs (AMD EPYC, Intel Xeon).", "CCSD(T) in a quadruple-zeta basis, in PySCF, 6 runs (8 atoms): 834 to 4,858 s each on 32 vCPUs (AMD EPYC, Intel Xeon).", "search over the ions' shapes, conformers and spins, with the learned potential OrbMol-v2, 3 runs (6 to 8 atoms): 23 to 43 s each on 4 vCPUs (AMD EPYC, Intel Xeon).", "ωB97X-D3(BJ) relaxations of a cation, with its vibrations, and its single points in four functionals and with spin–orbit coupling, in PySCF, 3 runs (6 to 8 atoms): 746 to 2,851 s each on 8 vCPUs (AMD EPYC).", "ωB97X-D3(BJ) relaxations of an anion, with its vibrations, and its single points in four functionals and with spin–orbit coupling, in PySCF, 3 runs (6 to 8 atoms): 928 to 1,424 s each on 8 vCPUs (AMD EPYC, Intel Xeon).", "CCSD(T) in a quadruple-zeta basis, in PySCF, 12 runs (6 to 7 atoms): 202 to 4,611 s each on 16 vCPUs (AMD EPYC, Intel Xeon).", "ωB97X-D3(BJ) relaxations of a neutral species, with its vibrations, and its single points in four functionals and with spin–orbit coupling, and its ions at that structure, its Hartree–Fock orbitals and its dipole in small fields, in PySCF, 2 runs (1 to 2 atoms): 21 to 43 s each on 4 vCPUs (AMD EPYC).", "CCSD(T) in a quadruple-zeta basis, in PySCF, 5 runs (1 to 2 atoms): 7 to 45 s each on 4 vCPUs (AMD EPYC).", "ωB97X-D3(BJ) relaxations of a cation, with its vibrations, and its single points in four functionals and with spin–orbit coupling, in PySCF, 2 runs (1 to 2 atoms): 26 to 61 s each on 4 vCPUs (AMD EPYC).", "ωB97X-D3(BJ) relaxations of an anion, with its vibrations, and its single points in four functionals and with spin–orbit coupling, in PySCF (1 atoms): 39 s on 4 vCPUs (AMD EPYC).", "ωB97X-D3(BJ) relaxations of an anion, in PySCF (2 atoms): 14 s on 4 vCPUs (AMD EPYC)."]}